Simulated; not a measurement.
{"formula": "Ni2WSe4", "space_group": "I-42m", "property": "magnetic ground state among collinear orders", "method": {"name": "r²SCAN+rVV10", "program": "dft", "known_error": "On metals of V to Ni other than oxides and halides in our tests, it told rightly whether a magnet has a net moment or is an antiferromagnet in 82 of 96, made strong magnets' net moments 14% too large on average, and gave moments to 13 of 22 that have no magnetic order. Its competing phases and elements may have used any of our builds. Put on one zero, their energies agreed within 0.13 meV per atom in nine of ten, but about one magnetic run in fifty ended in another state."}, "notes": ["The moments are spins alone, and a site's is that within a sphere whose radius is about 0.4 of its atom's shortest bond.", "The values with spin–orbit coupling rest on a further run, with no atom moved and the spins started along c. All the others leave it out.", "Plain r²SCAN's moments in the antiferromagnetic metals that we tested were about right where the measured ones are large, but 1 to 2 μB too high where those are about 2 μB or less. Plain r²SCAN also gives moments, small or large, to many metals that have no magnetic order.", "Without a U, r²SCAN+rVV10 can turn an insulating sulfide or selenide with moments into a metal, as r²SCAN did GaV₄S₈ in our tests, though most such metals had no gap in HSE06 either."], "caution": "Some of these results are doubtful; see the notes after them.", "values": {"magnetic_order": "antiferromagnetic", "kind_of_order_is_decided_in_this_method": true, "net_moment_μB_per_formula_unit": 0.0, "site_moments_μB": {"Ni": [0.66, -0.66], "W": [0.09, -0.09], "Se": [0.09, -0.09]}, "with_spin_orbit": {"sizes_of_spin_moments_μB": {"Ni": 0.66}}, "without_it_on_the_same_k_points": {"sizes_of_spin_moments_μB": {"Ni": 0.67}}, "list_of_orders": [{"order": "the ground state's order (spins opposed in none of the Ni–Ni pairs at 3.86 Å and all at 5.32 Å)", "energy_meV_per_magnetic_atom": -7.9}, {"order": "spins opposed in none of the Ni–Ni pairs at 3.86 Å and half at 5.32 Å", "energy_meV_per_magnetic_atom": -4.2}, {"order": "parallel spins", "energy_meV_per_magnetic_atom": 0}, {"order": "spins opposed in 1/4 of the Ni–Ni pairs at 3.86 Å and half at 5.32 Å", "energy_meV_per_magnetic_atom": 10.3}, {"order": "spins opposed in all of the Ni–Ni pairs at 3.86 Å and all at 5.32 Å", "energy_meV_per_magnetic_atom": 60}]}, "structure": {"cell": {"a": 5.47, "c": 10.568}, "sites": [["Ni", "4c", 0, 0.5, 0], ["W", "2a", 0, 0, 0], ["Se", "8i", 0.2471, 0.2471, 0.374]], "relaxed_in": "r²SCAN+rVV10", "starting_structure": "a calculated one from the Alexandria database"}, "ground_state": {"method": "r²SCAN+rVV10", "program": "dft", "energy_above_hull_meV_per_atom": 133}, "notes_on_the_results": {"notes": ["By their coarse meshes of k-points, the list's energies can be several meV off.", "Spins are parallel out to 3.87 Å, and opposed in all of the Ni–Ni pairs at 5.28 Å and in none at 5.47 Å. The spins form alternating (001) layers, 5.3 Å apart.", "This is the lowest state found from 16 collinear starts. The list's distances and energies, per Ni, are from rougher runs with fewer k-points, on the structure relaxed from parallel spins. With the two compared states relaxed and with the full k-points, this state lies 7.4 meV per Ni below parallel spins. The list leaves out further states, from +23 up."]}}